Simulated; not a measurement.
{"formula": "Rb2Tl2Te2Se", "space_group": "C2/m", "property": "electric field gradients and quadrupole couplings", "method": {"name": "r²SCAN+rVV10", "program": "dft", "known_error": "These runs use's own PAW data, which differ from the ground state's."}, "notes": ["The gradients are for atoms at rest. Vzz is the tensor's principal value of largest size. A coupling is the size of eQVzz/h, for the isotope's tabulated quadrupole moment Q (Stone, IAEA, INDC(NDS)-0833, 2021).", "Spin–orbit coupling is left out, which can move the gradients at and beside Tl and Te. In our tests it moved some heavy elements' by next to nothing, and Bi's in Bi₂Se₃ by over half.", "We haven't compared a gradient at Tl with measurement, so the known error doesn't cover it."], "caution": "Some of these results are doubtful; see the notes after them.", "structure": {"cell": {"a": 15.952, "b": 4.659, "c": 8.974, "beta": 123.06}, "sites": [["Rb", "4i", 0.4573, 0, 0.2279], ["Tl", "4i", 0.1931, 0, 0.2898], ["Te", "4i", 0.1623, 0, 0.6126], ["Se", "2a", 0, 0, 0]], "relaxed_in": "r²SCAN+rVV10", "starting_structure": "a calculated one from the Alexandria database"}, "values": {"sites": {"Rb": {"Vzz_1e21_V_per_m2": 4.73, "asymmetry": 0.02, "Vzz_axis": "at 88° to its shortest bond (to Se)", "isotope": "87Rb", "quadrupole_coupling_size_MHz": 15.3, "highest_NQR_line_MHz": 7.63}, "Tl": {"Vzz_1e21_V_per_m2": -17.7, "asymmetry": 0.9}, "Te": {"Vzz_1e21_V_per_m2": -16.5, "asymmetry": 0.12}, "Se": {"Vzz_1e21_V_per_m2": 50.6, "asymmetry": 0.03}}}, "ground_state": {"method": "r²SCAN+rVV10", "program": "dft", "energy_above_hull_meV_per_atom": 50, "magnetic_order": "none"}, "notes_on_the_results": {"notes": ["At Tl, Te and Se, a coarser mesh of k-points may change the gradient by up to a quarter, or by 0.04 × 10²¹ V/m² where it is small.", "Where the asymmetry is near 1, Vzz's sign and axis say little.", "The remaining notes are on the crystal's structure and ground state.", "The ground state's bands, in r²SCAN+rVV10, touch or overlap only slightly, and that functional can close a real gap."]}, "run_times": {"this_property": ["r²SCAN+rVV10 single point with electric field gradients (7 atoms, 1,440 k-points): 32 s on 16 vCPUs (Intel Xeon).", "r²SCAN+rVV10 single point with electric field gradients on a coarser k-mesh as a check (7 atoms, 675 k-points): 4.1 min on 4 vCPUs (Intel Xeon).", "Together these used 25 vCPU-minutes."]}}